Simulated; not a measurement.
{"formula": "Na2Zn3(SeO3)4", "space_group": "C2/c", "property": "the band gap in LAK, TASK, mTASK or HLE17, semilocal stand-ins for a hybrid", "method": {"name": "a meta-GGA made for gaps, starting from the crystal as relaxed in r²SCAN", "program": "VASP 6.6.1", "settings": {"functional": "HLE17"}, "run_in": "HLE17", "in_general": "Each meta-GGA is self-consistent on the ground state's structure and magnetic order, without spin–orbit coupling. Against measured gaps, our mean signed errors for s–p semiconductors and for insulators over 4.5 eV were: TASK +0.1 and −0.5 eV, mTASK +0.4 and +0.5, LAK −0.2 and −2.4, HLE17 −0.3 and −1.7, and r²SCAN −0.6 and −2.5. All were low for oxides with empty d shells, and TASK averaged −0.7 in oxides and fluorides. VASP gives the levels, and our own scripts find the band edges. Any check in GPAW calls Libxc through a wrapper of our own for LAK and HLE17, and makes some of its PAW files afresh.", "caveats": ["HLE17's authors scaled its exchange and correlation empirically, partly to match semiconductors' measured band gaps, and this crystal may have been among those used."]}, "structure": {"cell": {"a": 12.209, "b": 6.704, "c": 14.573, "beta": 90.2}, "sites": [["Na", "8f", 0.1266, 0.1345, 0.465], ["Zn", "4e", 0, 0.2315, 0.25], ["Zn", "8f", 0.0075, 0.3122, 0.868], ["Se", "8f", 0.1403, 0.33, 0.0682], ["Se", "8f", 0.1813, 0.1014, 0.7313], ["O", "8f", 0.0301, 0.4009, 0.14], ["O", "8f", 0.0679, 0.2107, 0.9845], ["O", "8f", 0.0982, 0.0879, 0.6368], ["O", "8f", 0.1274, 0.3088, 0.7808], ["O", "8f", 0.1283, 0.0892, 0.2964], ["O", "8f", 0.1752, 0.4515, 0.524]], "relaxed_in": "r²SCAN", "starting_structure": "a measured one from the Crystallography Open Database"}, "values": {"band_gap_in_HLE17_in_eV": 4.4, "excess_of_the_least_direct_gap_over_the_band_gap_in_HLE17_in_eV": 0.12}, "notes_on_the_results": {"notes": ["Band gap in HLE17, by VASP, on the structure that r²SCAN gave: 4.40 eV, indirect, from the zone-boundary point k = (1, 0, 0) to Γ. The least direct gap is 4.52 eV, at the zone-boundary point k = (1, 0, 0). Here k is in the reciprocal axes of the conventional cell.", "Band gap in r²SCAN itself, by our DFT code in the ground state: 4.09 eV, indirect, from the zone-boundary point k = (1, 0, 0) to a point near k = (0, 0.22, 0)."]}, "run_times": {"this_calculation": ["VASP, HLE17 ground state and band-edge search (42 atoms, 16 k-points): 41 min on 16 vCPUs (AMD EPYC)."]}}